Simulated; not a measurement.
{"formula": "TiS3", "space_group": "P2_1/m", "property": "relaxed structure and ground state", "method": {"name": "r²SCAN", "program": "ABINIT 10.8.3", "in_general": "The crystal is relaxed with density functional theory in ABINIT, a plane-wave PAW code, using r²SCAN, a meta-GGA functional, with spin. DFT starts from a learned potential's guess (PET-MAD or PET-OMat) where that lies near the starting structure, and from the starting structure too where the guess goes far. A few collinear magnetic orders are tried wherever a moment survives, and the relaxation keeps the starting symmetry unless such an order lowers it. All this is at 0 K, for perfectly ordered crystals, without zero-point energy, spin–orbit coupling, a Hubbard U or long-range dispersion forces. ABINIT's PAW files are the JTH set, which was made with PBE."}, "values": {"volume_Å3_per_atom": 19.35, "density_g_per_cm3": 3.09, "formation_energy_eV_per_atom": -1.135, "band_gap_eV": 0.5, "least_direct_gap_eV": 0.5, "magnetic_order": "none"}, "structure": {"cell": {"a": 5.04, "b": 3.419, "c": 9.06, "beta": 97.61}, "sites": [["Ti", "2e", 0.2149, 0.25, 0.3516], ["S", "2e", 0.0276, 0.25, 0.8153], ["S", "2e", 0.624, 0.25, 0.8163], ["S", "2e", 0.7382, 0.25, 0.4515]], "relaxed_in": "r²SCAN", "starting_structure": "a measured one from the Crystallography Open Database", "before_relaxation": {"space_group": "P2_1/m", "cell": {"a": 4.948, "b": 3.379, "c": 8.748, "beta": 97.62}, "sites": [["Ti", "2e", 0.2128, 0.25, 0.349], ["S", "2e", 0.0386, 0.25, 0.8236], ["S", "2e", 0.6117, 0.25, 0.827], ["S", "2e", 0.7399, 0.25, 0.4486]]}}, "measured": ["Measured at 293 K: a = 4.948 Å, b = 3.379 Å, c = 8.748 Å and β = 97.62° (Lipatov et al., Nanoscale, 2015; COD 1520546). The relaxed volume is 6.7% larger. In the measured cell, the relaxed fractional coordinates put every atom within 0.12 Å of its measured place."], "notes_on_the_results": {"notes": ["Relaxed TiS₃: space group P2_1/m, 8 atoms in the primitive cell, 19.35 Å³ per atom, 3.09 g/cm³", "Neighbours: Ti has 8 S at 2.46 to 2.68 Å. S1 has 1 S at 2.04 Å and 2 Ti at 2.49 Å. S2 has 1 S at 2.04 Å and 2 Ti at 2.49 Å. S3 has 4 Ti (2 at 2.46, 1 at 2.67 and 1 at 2.68 Å). The shortest Ti–Ti distance is 3.42 Å.", "The strongest bonds, judged by their lengths, form layers, and the shortest contact between those is S–S at 3.80 Å.", "Formation energy: −1.135 eV per atom, from ω-Ti (space group P6/mmm, lower in r²SCAN than its usual form) and orthorhombic S₈ (space group Fddd).", "Magnetism: no moments. No lower state came from starting with parallel or opposed spins.", "Band gap (r²SCAN): 0.50 eV, direct, at the zone-boundary point k = (0, 0, 0.5). The valence bands are as high at Γ, to within 0.01 eV. Here k is in the reciprocal axes of the conventional cell."]}, "run_times": {"this_calculation": ["ABINIT, r²SCAN single point, 4 runs (8 atoms): from 71 s (60 k-points, light settings) to 2.0 min (144 k-points) on 16 vCPUs, summing to 6.9 min.", "The learned potential PET-OMat, finite-difference Hessian to precondition DFT's relaxation, 2 runs (8 atoms): 11 s each on 4 vCPUs (AMD EPYC).", "ABINIT, r²SCAN relaxation, 2 runs (8 atoms): 7.0 min (72 k-points, 4 steps) and 13 min (140 k-points, 5 steps) on 16 vCPUs (AMD EPYC).", "ABINIT, r²SCAN single point with band energies (8 atoms, 140 k-points, bands at 276 k-points): 3.3 min on 16 vCPUs (Intel Xeon).", "Together these used 8.0 vCPU-hours."]}}